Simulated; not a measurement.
{"formula": "RbLiBe2Cl6", "space_group": "R-3", "property": "Bader charges", "method": {"name": "r²SCAN+rVV10, with Bader's analysis of the density", "program": "our DFT code", "known_error": "In our tests on over 100 crystals, our DFT code's and VASP's mean charges of an element differed by 0.01 e in the median, and by about 0.3 e at most, in perchlorates, where our DFT code's match a calculation with all the electrons."}, "notes": ["A Bader charge is not an oxidation state: in a salt it's usually smaller, and in an alloy it also counts how the atoms share the space.", "Our own script averages the atoms' charges, and gives any maximum of the density on a bond between two like atoms of a non-metal or metalloid to those atoms.", "The remaining notes are on the crystal's structure and ground state.", "The gap of a halide in r²SCAN+rVV10 is typically 25 to 35% too narrow, by our tests."], "structure": {"cell": {"a": 6.505, "c": 20.875}, "sites": [["Rb", "3a", 0, 0, 0], ["Li", "3b", 0, 0, 0.5], ["Be", "6c", 0, 0, 0.2356], ["Cl", "18f", 0.0137, 0.4036, 0.9062]], "relaxed_in": "r²SCAN+rVV10", "starting_structure": "a calculated one from the Alexandria database"}, "values": {"mean_charges_e": {"Rb": 0.88, "Li": 0.92, "Be": 1.72, "Cl": -0.87}, "mean_basin_volumes_Å3": {"Rb": 28.6, "Li": 3.7, "Be": 2.1, "Cl": 36.0}}, "ground_state": {"method": "r²SCAN+rVV10", "program": "our DFT code", "energy_above_hull_meV_per_atom": 75, "magnetic_order": "none"}, "run_times": {"this_property": ["Our DFT code, r²SCAN+rVV10 single point with Bader charges (10 atoms, 196 k-points): 33 s on 4 vCPUs (Intel Xeon)."]}}